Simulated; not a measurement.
{"formula": "Sr2As", "space_group": "I4/mmm", "property": "Raman spectrum", "method": {"name": "harmonic modes at Γ, from force constants by displacements in r²SCAN+rVV10", "program": "The DFT code, with our own scripts for the modes and their symmetries", "known_error": "In our tests on 8 metals, half of 23 measured Raman lines were met within 2.1%, but three were 13 to 15% off."}, "notes": ["Only a few kinds of bond are examined in naming a mode's motion, so it may also stretch others.", "The lines' areas aren't calculated.", "The k-points can move a metal's low modes far: in our tests a denser mesh raised one by half in one metal, and made a large imaginary one real in another."], "caution": "Some of these results are doubtful; see the notes after them.", "values": {"lines_allowed_by_symmetry": 4, "strongest_line_cm-1": null, "strongest_line_percent_of_area": null, "strongest_line_efficiency_1e-9_per_cm_per_sr": null, "total_efficiency_1e-9_per_cm_per_sr": null, "lines": [{"frequency_cm-1": 80, "symmetry": "Eg", "kinetic_energy_and_motion": "Sr 58%, As 42%"}, {"frequency_cm-1": 91, "symmetry": "Eg", "kinetic_energy_and_motion": "As 58%, Sr 42%; stretches Sr–As"}, {"frequency_cm-1": 127, "symmetry": "A1g", "kinetic_energy_and_motion": "Sr 91%"}, {"frequency_cm-1": 158, "symmetry": "A1g", "kinetic_energy_and_motion": "As 91%; stretches Sr–As"}], "optical_modes_by_where_symmetry_allows_them": {"Raman": "2A1g + 2Eg", "infrared": "2A2u + 3Eu", "neither Raman nor infrared": "B2u"}}, "structure": {"cell": {"a": 4.798, "c": 16.828}, "sites": [["Sr", "4c", 0, 0.5, 0], ["Sr", "4e", 0, 0, 0.181], ["As", "4e", 0, 0, 0.3663]], "relaxed_in": "r²SCAN+rVV10", "starting_structure": "a calculated one from the Materials Project"}, "ground_state": {"method": "r²SCAN+rVV10", "program": "dft", "energy_above_hull_meV_per_atom": 87, "magnetic_order": "none"}, "notes_on_the_results": {"notes": ["In r²SCAN+rVV10 the crystal has no gap, so any laser would be in resonance.", "A separate calculation of its harmonic spectrum, by frozen waves, found no imaginary mode at its own wavevectors."]}, "run_times": {"this_property": ["r²SCAN+rVV10 finite-difference Γ-point phonons with their ground state (6 atoms, 512 k-points): 2.7 min on 16 vCPUs (AMD EPYC)."]}}